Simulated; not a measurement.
{"formula": "La2CoP", "space_group": "Amm2", "property": "plasma frequency and Fermi velocity", "method": {"name": "r²SCAN", "program": "The DFT code and BoltzTraP2 26.3.1", "known_error": "In our tests on 28 metals, its plasma frequencies missed the measured ones by 13% in the median and were mostly too high, most of all in the magnets Fe and FeSn, at 1.7 and 2.6 times the measured."}, "notes": ["BoltzTraP2 interpolated the bands from 347 irreducible k-points. The sums over the Fermi surface are at 300 K, without spin–orbit coupling. The plasma frequency is Drude's, unscreened. All electrons are taken to have one mean free path λ, which isn't calculated. Correlations that make electrons heavier are left out.", "These are the figures of the magnetic order that is given, and can change much with that order.", "The remaining notes are on the crystal's structure and ground state.", "r²SCAN puts the magnetic metals Cr, Fe and Co too low in energy beside many of their compounds, so one that has been made can seem unstable, most of all where that element is among its competing phases.", "r²SCAN can give a metal moments that are too large, or that the real one lacks, and can choose the wrong order."], "structure": {"cell": {"a": 4.1, "b": 4.193, "c": 11.263}, "sites": [["La", "2a", 0, 0, 0], ["La", "2b", 0.5, 0, 0.2749], ["Co", "2a", 0, 0, 0.6996], ["P", "2b", 0.5, 0, 0.5717]], "relaxed_in": "r²SCAN", "starting_structure": "a calculated one from the Alexandria database"}, "values": {"plasma_frequency_eV": 2.32, "rms_fermi_velocity_1e5_m_per_s": 3.33, "resistivity_times_mean_free_path_1e-16_ohm_m2": 33.3, "lowest_plasma_frequency_eV": 1.35, "highest_plasma_frequency_eV": 2.77, "resistivity_times_mean_free_path_along_best_axis_1e-16_ohm_m2": 24.3, "resistivity_times_mean_free_path_along_worst_axis_1e-16_ohm_m2": 85.7, "spin_polarisation_of_current_percent": -10}, "ground_state": {"method": "r²SCAN", "program": "dft", "energy_above_hull_meV_per_atom": 154, "magnetic_order": "ferrimagnetic"}, "notes_on_the_results": {"notes": ["The plasma frequency is 2.77 eV along b, 2.57 along a and 1.35 along c, with a root mean square of 2.32.", "The resistivity times λ is 24.3 × 10⁻¹⁶ Ω m² along b, 26.8 along a and 85.7 along c, with a harmonic mean of 33.3.", "The mean plasma frequency is 1.56 eV for the majority spin and 1.72 eV for the minority spin, which add in squares. In these sums the two spins have 0.13 and 0.32 states per eV and atom, with root-mean-square velocities of 4.15 and 2.93 × 10⁵ m/s. With one relaxation time, the current's spin polarisation is 10%, in favour of the minority spin."]}, "run_times": {"this_property": ["r²SCAN single point with band energies, 3 runs (4 atoms, 2,304 k-points, spin-polarised): from 30 s (bands at 320 k-points) to 36 s (bands at 347 k-points) on 16 vCPUs (AMD EPYC), summing to 1.7 min.", "BoltzTraP2, band interpolation and Boltzmann transport, 2 runs (4 atoms, 7 bands): 3 s (149 irreducible k-points) and 4 s (347 irreducible k-points) on 4 vCPUs (AMD EPYC).", "Together these used 27 vCPU-minutes."]}}